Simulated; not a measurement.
{"formula": "Rb2MoOCl5", "space_group": "I4mm", "property": "refractive index and optical absorption", "method": {"name": "r²SCAN+U+rVV10 by independent particles, moved to HSE06's gap, without excitons, local fields, phonons or spin–orbit coupling", "program": "dft", "known_error": "We have no test on magnets, and in our tests on 54 other crystals with direct gaps over 1.2 eV, it missed the refractive index measured below the gap by 3% on average."}, "notes": ["In a magnet one shift for all transitions is crude, and those within an ion's own shell, which colour many such crystals, are missing.", "The onsets share the error of HSE06's gap. In our one test on a magnet of a 4d or 5d metal HSE06's gap was about 2 eV wider than the measured one, and in 44 magnetic insulators of 3d metals it missed by 0.7 eV on average.", "The remaining notes are on the crystal's structure and ground state.", "r²SCAN+U+rVV10 can choose the wrong magnetic order, or give one to a crystal that really has none.", "A U can give moments to a compound with one d electron that really has none, as it does the metal SrVO₃, and VO₂, whose ions really pair."], "caution": "Some of these results are doubtful; see the notes after them.", "structure": {"cell": {"a": 7.006, "c": 9.593}, "sites": [["Rb", "4b", 0, 0.5, 0], ["Mo", "2a", 0, 0, 0.2285], ["O", "2a", 0, 0, 0.0531], ["Cl", "2a", 0, 0, 0.4925], ["Cl", "8c", 0.2422, 0.2422, 0.2515]], "relaxed_in": "r²SCAN+U+rVV10 (U = 2.7 eV on Mo)", "starting_structure": "a calculated one from the Alexandria database"}, "values": {"refractive_index_at_long_wavelengths": 1.86, "electronic_permittivity": 3.47, "refractive_index_at_589_nm": 1.93, "refractive_index_at_589_nm_by_polarisation": {"across c": 1.92, "along c": 1.96}, "birefringence_at_long_wavelengths": 0.036, "birefringence_at_589_nm": 0.044, "abbe_number": 15, "onset_of_direct_absorption_at_1_per_μm_eV": 3.1, "onset_above_band_gap_eV": 0.13, "onset_of_direct_absorption_at_10_per_μm_eV": 3.37, "direct_absorption_at_589_nm_per_μm": 0, "efficiency_of_an_ideal_solar_cell_0.5_μm_thick_by_direct_absorption_percent": 3.5}, "ground_state": {"method": "r²SCAN+U+rVV10", "program": "dft", "energy_above_hull_meV_per_atom": 0, "magnetic_order": "antiferromagnetic"}, "notes_on_the_results": {"notes": ["Every transition is moved up by 0.43 eV, which makes the least direct gap 3.02 eV, as in HSE06. The band gap in HSE06 is 2.97 eV, and without phonons nothing is absorbed between the two.", "The transition across r²SCAN+U+rVV10's least direct gap is forbidden or nearly so: its Kane energy 2|p|²/m is under 0.01 eV. The first transition at that point whose mean Kane energy is 1 eV or more lies 1.82 eV higher.", "Some polarisation reaches 1 per μm at 3.05 eV, and at 3.25 eV all of them do, a spread of 0.20 eV. By axis, it is first reached at 3.22 eV across c and 3.05 eV along c.", "Up to 10 eV, the mean ε₂, smoothed by 0.1 eV, has 7 peaks, of which the lowest in energy and the most prominent are 1.1 at 3.9 eV, 2.8 at 4.6 eV, 2.3 at 5.9 eV and 3.9 at 7.2 eV.", "Sunlight (AM1.5G) offers 2.0 mA/cm² above the band gap of 2.97 eV, of which a film 500 nm thick on a mirror, with no reflection at its front, absorbs 1.4. With only the radiative loss of a perfect absorber with that gap, a film's efficiency would be 3.5%.", "The order of its spins splits polarisations that the given structure makes alike, so the spread of the onsets is unsure, and the birefringence may owe something to that order.", "The remaining notes are on the crystal's structure and ground state.", "The gap in r²SCAN+U+rVV10 may be too narrow, but a U on Mo or W can also open a gap in a crystal that is really a metal."]}, "run_times": {"this_property": ["HSE06 single point with band energies (18 atoms, 3×3×3 k-mesh, bands at 6 k-points, spin-polarised): 99 s on 16 vCPUs (Intel Xeon).", "HSE06 single point with band energies (18 atoms, 3×3×3 k-mesh, bands at 6 k-points, spin-polarised): 51 s on 32 vCPUs (Intel Xeon).", "PBEsol+U single point, 2 runs (18 atoms, 8 k-points, spin-polarised): 15 to 16 s each on 4 vCPUs (Intel Xeon).", "PBEsol+U search for the lowest filling of the orbitals (18 atoms, 8 k-points, spin-polarised, light settings): 31 s on 4 vCPUs (Intel Xeon).", "r²SCAN+U+rVV10 single point with independent-particle optics (18 atoms, 96 k-points, 24-point k-mesh for the optics, 168 bands, k·p interpolation between the k-points, spin-polarised): 2.1 min on 16 vCPUs (Intel Xeon).", "r²SCAN+U+rVV10 single point with independent-particle optics (18 atoms, 96 k-points, 1 k-point for the optics, 47 empty bands, spin-polarised): 1.9 min on 16 vCPUs (Intel Xeon).", "Together these used 2.0 vCPU-hours."]}}